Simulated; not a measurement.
{"formula": "TlInSnBr6", "space_group": "P312", "property": "band gap", "method": {"name": "HSE06, without phonons or spin–orbit coupling, but for the values that name the coupling", "program": "dft", "known_error": "In our tests on 31 oxides and halides of Zn, Cd, Ga, In, Ge, Sn or Sb, HSE06's gap was nearly always narrower than the measured one, by 0.55 eV on average."}, "notes": ["HSE06's band edges were sought on its k-mesh, at points where the ground state's bands lie at or near their edges, and where its own levels pointed to a narrower gap. So a place that symmetry doesn't fix is usually taken from those bands, and is only rough.", "The change that spin–orbit coupling makes to the gap is from HSE06 made self-consistent with it.", "In our tests on five halides of Tl or Pb, HSE06's gap with the coupling was 0.4 to 1.0 eV narrower than the measured one.", "Coordinates of k are in the reciprocal axes of the conventional cell."], "values": {"band_gap_eV": 2.51, "gap_type": "indirect", "valence_top_at": "Γ", "conduction_bottom_at": "near k = (0.33, 0.33, 0.28)", "least_direct_gap_eV": 2.87, "least_direct_gap_at": "near k = (0.33, 0.33, 0.25)", "band_gap_with_spin_orbit_eV": 2.37, "least_direct_gap_with_spin_orbit_eV": 2.7}, "structure": {"cell": {"a": 7.356, "c": 6.828}, "sites": [["Tl", "1a", 0, 0, 0], ["In", "1d", "1/3", "2/3", 0.5], ["Sn", "1f", "2/3", "1/3", 0.5], ["Br", "6l", 0.029, 0.381, 0.2663]], "relaxed_in": "r²SCAN+rVV10", "starting_structure": "a calculated one from the Alexandria database"}, "ground_state": {"method": "r²SCAN+rVV10", "program": "dft", "energy_above_hull_meV_per_atom": 53, "band_gap_eV": 2.01, "band_gap_with_spin_orbit_eV": 1.88, "magnetic_order": "none"}, "run_times": {"this_property": ["HSE06 single point with band energies, 2 runs (9 atoms): 23 s (12 k-points, bands at 3 k-points) and 37 s (36 k-points, bands at 4 k-points) on 16 vCPUs (Intel Xeon).", "HSE06+SOC single point with band energies (9 atoms, 12 k-points, bands at 3 k-points): 5.0 min on 16 vCPUs (Intel Xeon).", "Together these used 97 vCPU-minutes."]}}